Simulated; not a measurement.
{"property": "migration barrier of a dopant or an impurity", "host": "ZnSe", "host_structure": "zinc-blende", "guest": "Ru", "defect": "interstitial Ru", "charge": 2, "unpaired_electrons": 0, "choice_of_charge": "A rough first look in r²SCAN tried the charges +4, +3, +2, +1 and 0, and set aside +3, for which it had no lowest form that held its carriers. This one was taken as the lowest of the rest over part of the gap. It needn't be the stable one at a given Fermi level.", "definition": "The highest point of the lowest path that was found on which the guest can travel without end in at least one direction, counted from the defect's lowest form (a form is a relaxed local minimum), at a fixed charge and spin. As for diffusion in equilibrium, the path needn't pass through that form, though a guest that starts there has to get out of it first. The guest may take a host atom's site while that atom stays beside it (within 3.3 Å for the lowest form, unless the path has a lower one, and about 4.7 Å on the way, or 0.3 Å more in the larger cell). It leaves out the energy to form the defect, and any trapping at others.", "method": "Plane-wave PAW DFT in our DFT code, on the host's r²SCAN lattice, with the supercell fixed and all atoms free. Forms were relaxed from many starts and joined by climbing-image elastic bands, in r²SCAN at 420 eV, in 64 sites with 2×2×2 k-points. The search then went on from its low forms and hops in 128 sites with one mean-value k-point. In all it took 215 relaxations and 134 bands in r²SCAN. r²SCAN's barrier is from single points on the deciding structures, at 520 eV with 2×2×2 k-points. HSE06's adds to each of those the change from r²SCAN to HSE06 in the 64-site cell, where both relaxed the forms and the bands. HSE06 had no search of its own. The barrier has no spin polarisation. Single points at 420 eV, with the searches' k-points, then tested the lowest form and the highest saddle against r²SCAN's triplet and, if that lay under 2.5 eV above, against a start with opposite spins. Warnings about magnetism can come from those. A charged cell has a uniform background, and no correction, which would nearly cancel in a barrier. There is no zero-point, thermal, spin–orbit or added dispersion term.", "known_errors": "Against measured barriers of interstitials, r²SCAN missed 13 in covalent semiconductors, mostly silicon, by 0.11 eV on average (at worst 0.75 too low); 5 of H, Li and He in TiO₂, SnO₂ and In₂O₃ by 0.42 eV on average (at worst 1.15 too low); and 10 loosely measured ones, most in nitrides, by 0.43 eV on average (at worst 1.15 too low). HSE06 did about as well. None was of a halogen or in HfO₂, ZrO₂ or Al₂O₃, and a measured barrier can include trapping or be along a harder direction. The search can miss a lower form or path. A second one, with other random starts and twice the effort, moved 3 of 97 barriers by over 0.1 eV. VASP, on the same structures, came within 0.02 eV of 18 r²SCAN barriers of closed-shell defects in hosts with a gap, on average, and 0.11 at worst.", "doubts": ["Some of these results are doubtful; see the notes after them."], "migration_barrier_eV": {"r2SCAN": 2.13, "HSE06": 2.38}, "r2SCAN_barrier_is_for_travel": "in all three dimensions", "directions": {"about": "These are r²SCAN's as relaxed, and those by extent count from form A. Directions and planes are in the conventional cell, and stand for their equivalents, which together may span more dimensions than one path does. All but the lowest had a lighter search, and so are upper bounds.", "r2SCAN_barriers_by_extent_of_travel_eV": {"in all three dimensions": 2.07}}, "path": {"about": "Structures and energies here are r²SCAN's as relaxed, before the final single points, and energies count from form A. A letter stands for all of a form's copies by symmetry, and a hop may be taken either way. Up to five of the lowest forms are listed, with those on the path. Other atoms than those named may lie well off their sites. A hop's end can differ from its form's energy, since with few k-points the copies do, and since nearly alike structures count as one form.", "forms": {"A": {"r2SCAN_energy_eV": 0.0, "is": "Ru between the sites. Nearest to the guest are 4 Zn at 2.70 Å and 6 Se at 2.73 to 2.74 Å."}, "B": {"r2SCAN_energy_eV": 1.07, "is": "Ru on a site of Zn, with a displaced Zn atom 2.5 Å from it. Nearest to the guest are 4 Se at 2.42 to 2.55 Å and 1 Zn at 2.48 Å."}, "C": {"r2SCAN_energy_eV": 1.43, "is": "Ru 0.4 Å from a site of Zn, with a displaced Zn atom 2.6 Å from it. Nearest to the guest are 4 Se at 2.42 to 2.52 Å and 1 Zn at 2.58 Å."}, "D": {"r2SCAN_energy_eV": 1.48, "is": "Ru between the sites. Nearest to the guest are 4 Se at 2.30 to 2.61 Å and 2 Zn at 2.55 to 2.56 Å."}, "E": {"r2SCAN_energy_eV": 1.51, "is": "Ru between the sites. Nearest to the guest are 1 Se at 2.28 Å, 3 Se at 2.54 to 2.56 Å and 3 Zn at 2.64 to 2.67 Å."}}, "hops": [{"hop": 1, "between": ["A", "C"], "largest_moves": "Zn by 2.6 Å and Ru by 2.3 Å", "r2SCAN_energies_along_it_eV": [0.0, 0.21, 1.06, 1.75, 2.07, 2.06, 1.88, 1.55, 1.49], "is_the_highest": true, "its_moments_or_occupations_change_on_the_way": true}, {"hop": 2, "between": ["C", "B"], "largest_moves": "Zn by 2.4 Å and Ru by 0.5 Å", "r2SCAN_energies_along_it_eV": [1.43, 1.59, 1.53, 1.35, 1.14, 1.08]}], "a_sequence_of_hops_that_repeats": [1, 2, 2, 1], "at_the_highest_saddle": "Nearest to the guest are 3 Se at 2.34 to 2.36 Å and 1 Zn at 2.38 Å.", "in_HSE06": "Its value is from another path than this one, which comes close in r²SCAN."}, "other_spins_with_energies_over_this_lowest_form": [{"unpaired_electrons": 2, "lowest_form_eV": {"r2SCAN_in_the_smaller_cell": 0.63}, "top_of_its_path_eV": {"r2SCAN_in_the_smaller_cell": 1.5}}, {"unpaired_electrons": 4, "lowest_form_eV": {"r2SCAN": 0.86}, "top_of_its_path_eV": {"r2SCAN": 1.34}}], "r2SCAN_as_relaxed_by_sites_in_the_supercell_eV": {"64": 2.18, "128": 2.07, "64, for the larger cell's form and saddle": 2.18}, "structures": {"about": "The cells are the host's r²SCAN ones. The atoms are those within 4.5 Å of the guest, in Å from it, as r²SCAN relaxed them. The saddle needn't lie beside the lowest form.", "space_group": "F-43m (216)", "conventional_cell_ang": [[5.666, 0.0, 0.0], [0.0, 5.666, 0.0], [0.0, 0.0, 5.666]], "supercell_ang": [[0.0, 11.332, 11.332], [11.332, 0.0, 11.332], [11.332, 11.332, 0.0]], "lowest_form": ["Ru 0.00 0.00 0.00", "Zn -1.56 -1.56 1.55", "Zn -1.56 1.55 -1.56", "Zn 1.56 1.56 1.56", "Zn 1.55 -1.56 -1.57", "Se 0.00 0.00 2.73", "Se 2.74 0.00 0.00", "Se 0.00 2.74 0.00", "Se 0.00 -2.74 -0.01", "Se -2.74 0.00 0.00", "Se 0.00 0.00 -2.74"], "highest_saddle": ["Ru 0.00 0.00 0.00", "Se -1.78 -1.01 1.14", "Se 1.19 -1.18 -1.64", "Se 0.95 1.86 1.09", "Zn -1.11 0.38 -2.08", "Zn 2.37 0.43 2.54", "Zn -0.38 -2.42 2.60", "Zn 2.57 -2.54 -0.10", "Se -2.30 2.36 -2.09", "Zn 2.46 0.53 -3.15", "Zn -0.46 -2.50 -3.14", "Zn -3.32 -2.37 -0.36", "Zn 2.40 3.37 -0.38", "Se 1.01 -3.85 1.20", "Se 3.87 -0.96 1.20", "Se 0.99 -0.95 3.99", "Zn -3.31 0.55 2.58", "Zn -0.54 3.36 2.57"]}, "notes_on_the_results": {"doubts": ["The program warned of excitonic_instability at the lowest form or on the highest hop, so an electronic state may not be the lowest.", "At the highest saddle the closed shell isn't the lowest electronic state. With opposite spins free to part, and no net moment, a single point is lower in r²SCAN by 0.06 eV; in HSE06, on r²SCAN's structure in the smaller cell, by 0.08 eV; in HSE06, at its own highest saddle in the smaller cell, by 0.51 eV. The barrier as calculated is the closed shell's, and so may be too high, though another hop, which wasn't tested, could limit its fall.", "If the spin changes on the way, to 2 unpaired electrons, the barrier in r²SCAN in the smaller cell could be as low as 1.50 eV. The crossing between the spins wasn't calculated.", "If the spin changes on the way, to 4 unpaired electrons, the barrier in r²SCAN could be as low as 1.34 eV. The crossing between the spins wasn't calculated."]}, "warnings_in_any_run_including_those_set_aside": {"cutoff_below_recommended": "The cutoff of 420 eV is below the recommended 500 eV.", "changed_orbitals": "An atom's p, d or f electrons moved to other orbitals or atoms between two SCF runs.", "neb_electronic_states": "The barrier may be based on energies from two different electronic states.", "neb_end_point": "The last end point has a residual force of 0.132 eV/Å, so the barrier from this end point is underestimated.", "band_order_not_read": "Two electronic states cross at the path's highest point.", "barrier_in_doubt": "Irregular forces or failed SCFs left it unclear whether the highest-energy image is a first-order saddle point.", "excitonic_instability": "This calculation may have missed a lower-energy state that has a band gap or unpaired electrons.", "lost_moment": "An atom or the cell lost its initial magnetic moment."}, "run_times": ["a first look at one charge, with several r²SCAN relaxations side by side, in our DFT code (65 atoms): 2,160 s on 16 vCPUs (AMD EPYC).", "a stretch of the search, which is many r²SCAN relaxations and elastic bands, in our DFT code, 9 runs (65 to 129 atoms): 2,633 to 6,685 s each on 16 vCPUs (AMD EPYC).", "r²SCAN single point, in our DFT code, 12 runs (65 atoms): 55 to 526 s each on 16 vCPUs (AMD EPYC).", "a stretch of the search, which is many r²SCAN relaxations and elastic bands, in our DFT code, 12 runs (65 to 129 atoms): 1,063 to 7,382 s each on 32 vCPUs (AMD EPYC).", "r²SCAN single point, at the higher cutoff and on the finer mesh, in our DFT code, 8 runs (129 atoms): 255 to 1,163 s each on 16 vCPUs (AMD EPYC).", "relaxations in r²SCAN and then in HSE06, in our DFT code, 4 runs (65 atoms): 343 to 1,442 s each on 16 vCPUs (AMD EPYC).", "elastic bands in r²SCAN and then in HSE06, with their ends' relaxations, in our DFT code, 3 runs (65 atoms): 1,589 to 3,472 s each on 16 vCPUs (AMD EPYC).", "elastic bands in r²SCAN and then in HSE06, with their ends' relaxations, in our DFT code, 5 runs (65 atoms): 929 to 6,302 s each on 32 vCPUs (AMD EPYC, Intel Xeon).", "HSE06 single point, in our DFT code (65 atoms): 369 s on 16 vCPUs (AMD EPYC).", "r²SCAN single points that test a closed shell against spin-polarised states, in our DFT code (129 atoms): 567 s on 16 vCPUs (AMD EPYC).", "r²SCAN and HSE06 single points that test a closed shell against spin-polarised states, in our DFT code, 2 runs (65 atoms): 2,196 to 2,708 s each on 16 vCPUs (AMD EPYC).", "relaxations in r²SCAN and then in HSE06, in our DFT code (65 atoms): 663 s on 32 vCPUs (AMD EPYC)."]}